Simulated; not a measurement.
{"formula": "InSbSe", "space_group": "Pm", "property": "one free layer's structure and bands, and the energy to peel it off the crystal", "method": {"name": "r²SCAN+rVV10", "program": "dft", "known_error": "In our tests its exfoliation energies lay within the wide scatter of measurements for three crystals and 35% under the one measurement for a fourth, the gaps of 11 monolayers were on average a fifth narrower than tunnelling spectra give on a substrate (which itself narrows them), and the ionisation energies of three dichalcogenides were within 0.15 eV of the usual values on a substrate, so that with the narrow gaps their affinities came out 0.4 to 0.6 eV too large, while wide-gap BN's ionisation energy was 1.5 eV too small."}, "notes": ["A layer's two faces differ, and the crystal's layers all point one way, so the free layer's energy includes that of the field across it, which the crystal lacks.", "X lies along the layer's a, and Y along its b.", "The layer is polar, so its ionisation energies and affinities are for its lower face and then its upper one, by the heights in its structure.", "The layer's values leave out spin–orbit coupling, which can narrow a gap by several tenths of an eV, and move its edges, where they have Sb states.", "The layer was relaxed with about 14 Å of vacuum between its images, keeping its symmetry, and wasn't tested for distortions or unstable vibrations. Its cell is converged to about 0.3% by its stress, with any steps made between relaxations in fixed cells.", "The space group and the ground state are the bulk crystal's, as are the sizes of the errors in the later notes, though their warnings about the method hold for the layer too.", "The remaining notes are on the crystal's structure and ground state.", "Without spin–orbit coupling, a narrow gap in r²SCAN+rVV10 of a compound of Sb, Te, Hg or Tl can be too wide as well as too narrow."], "caution": "Some of these results are doubtful; see the notes after them.", "values": {"exfoliation_energy_meV_per_Å2": 15.7, "exfoliation_energy_meV_per_atom": 73, "layer_band_gap_eV": 1.76, "layer_gap_is_direct": false, "layer_least_direct_gap_eV": 1.98, "layer_valence_top_at": "Y", "layer_conduction_bottom_at": "Γ", "layer_ionisation_energy_eV": [5.45, 5.96], "layer_electron_affinity_eV": [3.69, 4.2], "layer_step_in_vacuum_level_eV": 0.51, "layer_magnetic_order": "none", "layer_thickness_between_outermost_nuclei_Å": 4.23, "layer_strain_when_freed_percent": {"least": -0.3, "greatest": 0.2}, "layer_spacing_in_the_crystal_Å": 7.23, "shortest_contact_between_layers_Å": 3.83}, "structure": {"free_layer": {"layer_group_in_its_standard_setting": "pm11", "cell": {"a": 4.059, "b": 6.815, "gamma": 90.0}, "columns": ["element", "x", "y", "height_Å"], "atoms": [["In", 0.5, 0.5769, 0.622], ["In", 0.0, 0.0419, 0.744], ["Sb", 0.5, 0.6675, -2.117], ["Sb", 0.0, 0.9599, -2.03], ["Se", 0.0, 0.3968, 1.771], ["Se", 0.5, 0.8965, 2.117]], "relaxed_in": "r²SCAN+rVV10"}, "bulk_crystal": {"cell": {"a": 6.799, "b": 4.073, "c": 7.56, "beta": 106.9}, "sites": [["In", "1a", 0, 0, 0], ["In", "1b", 0.4662, 0.5, 0.0224], ["Sb", "1a", 0.2001, 0, 0.3854], ["Sb", "1b", 0.4986, 0.5, 0.401], ["Se", "1a", 0.5966, 0, 0.8639], ["Se", "1b", 0.0806, 0.5, 0.8069]], "relaxed_in": "r²SCAN+rVV10", "starting_structure": "a calculated one from the Alexandria database"}}, "ground_state": {"method": "r²SCAN+rVV10", "program": "dft", "energy_above_hull_meV_per_atom": 28, "magnetic_order": "none"}, "notes_on_the_results": {"notes": ["Where the edges lie is less sure than the gap, since other valleys may come close.", "The layer's gap in HSE06 isn't given, since that is set up only for a layer with a gap of its own whose two faces' vacuum levels differ by under 0.5 eV.", "In the DFT code's r²SCAN+rVV10, with no dipole correction, the layer's gap is 1.69 eV with spin–orbit coupling and 1.75 eV without.", "The gap with spin–orbit coupling isn't given as a value, since its run lacks a dipole correction, and the field of so polar a layer's images can change its gap.", "The shortest contact between the crystal's layers is Sb–Se, which may be partly a chemical bond, unlike those in the van der Waals crystals of our tests."]}, "run_times": {"this_property": ["r²SCAN+rVV10 single point, 8 runs (6 atoms): from 10 s (96 k-points) to 36 s (24 k-points, cell with vacuum) on 4 vCPUs, summing to 2.9 min.", "r²SCAN+rVV10 relaxation in a fixed cell, 4 runs (6 atoms, 24 k-points, cell with vacuum): from 55 s (3 steps) to 3.0 min (5 steps) on 4 vCPUs (AMD EPYC), summing to 6.6 min.", "r²SCAN+rVV10 single point with band energies, 2 runs (6 atoms, bands at 53 k-points, cell with vacuum): 11 s (24 k-points) and 13 s (18 k-points) on 16 vCPUs (AMD EPYC).", "r²SCAN+rVV10 single point with band energies, 4 runs (6 atoms, cell with vacuum): from 20 s (18 k-points, bands at 17 k-points) to 52 s (24 k-points, bands at 33 k-points) on 4 vCPUs, summing to 2.0 min.", "r²SCAN+rVV10+SOC single point with band energies (6 atoms, 15 k-points, bands at 13 k-points, cell with vacuum): 25 s on 16 vCPUs (AMD EPYC).", "Together these used 59 vCPU-minutes."]}}